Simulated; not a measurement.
{"formula": "ZrFe5Si3", "space_group": "P4/mmm", "property": "relaxed structure and formation energy", "method": {"name": "r²SCAN", "program": "dft", "known_error": "On magnetic metals in our tests, it missed measured formation enthalpies by 0.08 eV per atom and volumes by 2% on average. Its competing phases and elements may have used any of our builds. Put on one zero, their energies agreed within 0.13 meV per atom in nine of ten, but about one magnetic run in fifty ended in another state."}, "notes": ["A learned potential took the relaxation's first steps, and DFT finished it. No distortion of lower symmetry was looked for, except any that an order of spins or orbitals brings, so the crystal may be unstable against one.", "The hull is built from a list of measured and predicted phases of these elements, in the same method. Most of those were relaxed by a learned potential and then loosely by DFT, which in a few left the potential's cell as it was.", "In our tests the cohesive energies of 22 transition metals missed by 0.4 eV per atom on average, and a compound carries its elements' errors in proportion.", "The states at the Fermi level are averaged over about 0.1 eV.", "A label such as Fe1 counts that element's sites, in the structure's order.", "The formation energy is relative to ω-Zr (lower in r²SCAN than its usual form), ferromagnetic bcc Fe and diamond Si.", "Our list of phases has no other structure of this formula, so none was compared.", "r²SCAN puts the magnetic metals Cr, Fe and Co too low in energy beside many of their compounds, so one that has been made can seem unstable, most of all where that element is among its competing phases. In our tests, the formation energies of CoSb, Co₂P, Zr₂Co, HfCo₂, FeGe, FeSi and Cr₃Si lay about 0.1 to 0.2 eV per atom above measured ones, but those of Pt's alloys with Cr or Fe (CrPt₃, FePt, FePt₃ and Fe₃Pt) lay about as far below.", "r²SCAN can give a metal moments that are too large, or that the real one lacks, and can choose the wrong order."], "caution": "Some of these results are doubtful; see the notes after them.", "values": {"formation_energy_eV_per_atom": -0.396, "energy_above_hull_meV_per_atom": 13, "cohesive_energy_eV_per_atom": 5.18, "band_gap_eV": 0.0, "states_at_fermi_level_per_eV_per_atom": 0.42, "unenhanced_sommerfeld_coefficient_mJ_per_K2_per_mol_of_atoms": 0.98, "density_g_per_cm3": 6.45, "volume_Å3_per_atom": 13.01, "magnetic_order": "antiferromagnetic", "kind_of_order_is_decided_in_this_method": true, "net_moment_μB_per_formula_unit": 0.0, "dimensions_of_bonding": 3, "is_polar": false, "nearest_neighbours_Å": {"Si–Si": 2.33, "Fe–Si": 2.35, "Fe–Fe": 2.52, "Zr–Si": 2.84}, "neighbours": {"Zr": "8 Si at 2.84 Å, 8 Fe at 3.21 Å and 4 Zr at 3.66 Å", "Fe1": "8 Fe at 2.52 Å and 4 Si at 2.59 Å [cuboctahedron]", "Fe2": "4 Si (2 at 2.35 and 2 at 2.52 Å), 6 Fe (2 at 2.52 and 4 at 2.59 Å) and 2 Zr at 3.21 Å", "Si1": "12 Fe (8 at 2.52 and 4 at 2.59 Å) [cuboctahedron]", "Si2": "1 Si at 2.33 Å, 4 Fe at 2.35 Å and 4 Zr at 2.84 Å"}, "lowest_mixture_of_other_formulas": [{"formula": "ZrFe2Si2", "space_group": "I4/mmm", "share_of_atoms": 0.556, "formation_energy_eV_per_atom": -0.563, "structure_is_from": "the Materials Project"}, {"formula": "Fe3Si", "space_group": "Pm-3n", "share_of_atoms": 0.444, "formation_energy_eV_per_atom": -0.217, "structure_is_from": "our own calculations"}], "energy_above_that_mixture_meV_per_atom": 13}, "structure": {"cell": {"a": 3.662, "c": 8.728}, "sites": [["Zr", "1a", 0, 0, 0], ["Fe", "1d", 0.5, 0.5, 0.5], ["Fe", "4i", 0, 0.5, 0.3021], ["Si", "1b", 0, 0, 0.5], ["Si", "2h", 0.5, 0.5, 0.1337]], "relaxed_in": "r²SCAN", "before_relaxation": {"source": "a calculated one, made by putting other elements into a structure from the Materials Project or the Crystallography Open Database and relaxing it with the learned potential PET-OMat", "space_group": "P4/mmm", "cell": {"a": 3.846, "c": 7.621}, "sites": [["Zr", "1a", 0, 0, 0], ["Fe", "1d", 0.5, 0.5, 0.5], ["Fe", "4i", 0, 0.5, 0.3127], ["Si", "1b", 0, 0, 0.5], ["Si", "2h", 0.5, 0.5, 0.1548]]}}, "notes_on_the_results": {"notes": ["The crystal's relaxation moved far from the starting structure.", "The Fe₃Si in the mixture lies 15 meV per atom below a measured form, which is in space group Fm-3m (COD 9015475)."]}, "run_times": {"relaxation_and_ground_state": ["r²SCAN single point, 18 runs (9 atoms): from 9 s (384 k-points, light settings) to 29 s (384 k-points, spin-polarised, light settings) on 4 vCPUs (AMD EPYC), summing to 5.5 min.", "r²SCAN single point, 10 runs (18 atoms, spin-polarised): from 10 s (243 k-points, light settings) to 24 s (392 k-points) on 16 vCPUs (AMD EPYC), summing to 2.7 min.", "r²SCAN relaxation, 6 runs (spin-polarised): from 11 s (9 atoms, 294 k-points, 4 steps) to 35 s (18 atoms, 392 k-points, 5 steps) on 16 vCPUs (AMD EPYC), summing to 2.4 min.", "r²SCAN single point with band energies (18 atoms, 392 k-points, bands at 124 k-points, spin-polarised): 37 s on 16 vCPUs (AMD EPYC).", "Together these used 1.9 vCPU-hours."]}}